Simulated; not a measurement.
{"material": "amorphous SiO₂/largely crystalline HfO₂ with an oxide layer of 75% B and 25% Tm", "family": "dipole layers between amorphous silica and largely crystalline hafnia", "design": {"dopant": "Tm", "codopant": "B", "share": 75}, "added_cations_1e14_per_cm2": {"B": 5.44, "Tm": 1.81}, "method": "Learned potentials made this structure. NEP89 quenched the two films, and PET-MAD relaxed them, and then, with every mass set to 25 u, melted the middle of the stack at 5000 K, held it at 3200 K for 4.5 ps, cooled it to 1400 K in 9 ps and then to 100 K, and relaxed it. r²SCAN in our DFT code at 500 eV (PAW, Γ point, dipole correction) then relaxed it for up to 12 steps, towards 0.12 eV/Å. Atoms tagged 0 stayed where the potentials put them, and those tagged 2 moved as one body. The undoped stacks' and crystalline oxides' values were calculated beforehand in our DFT code, with the same PAW files. A threshold shift is the vacuum step of a blank, which is the same stack with a layer of HfO₂, less this stack's. The learned potential is poor for open 4f shells, so it melted Lu in place of Tm, and only the DFT relaxation tells the two apart. There Tm is trivalent, with its 4f electrons held in the core, so their levels are left out of the gap.", "check_against_measurements": "This method missed its check: for six elements, differences between mean shifts were 0.32 V off, where 0.25 was allowed and predicting no change gives 0.44. That supports a large change's direction, and not its size. The other quantities are unchecked. No measured shift was compared for B. No measured shift was compared for Tm.", "limits": "There is no silicon channel, gate metal or fixed charge, and the layer was put at the interface by hand. The potentials have no explicit long-range electrostatics. PET-MAD's energies favour large dipoles more than r²SCAN's do, so it probably exaggerates differences between layers. The slab's free faces can set its gap. The melt's height is fixed by an assumed volume for each oxide, which the added thickness mostly repeats.", "note": "This is one small glass. Its step scatters from glass to glass by 0.6 to 1.2 V, depending on the layer, so only the mean of many is a prediction. A state's shares are as our DFT code divides it among the atoms, and another division would give other shares.", "caution": "Some of these results are doubtful; see the notes after them.", "zero_of_the_shifts": "The blank only adds HfO₂ to HfO₂, which should shift nothing, yet its vacuum step lies 0.26 ± 0.05 V from that of the stack with no layer, for an unknown cause. So the zero of these shifts is unsure by about that much, and those from the blank were mostly more negative than the measured ones. This layer's mean shift is negative from the blank and positive from the stack with no layer, so the calculation doesn't show which way it moves a threshold.", "threshold_shift_of_all_cells_V": {"mean": -0.228, "standard_error": 0.086, "cells": 127, "mean_from_the_stack_with_no_layer": 0.036}, "r2SCAN": {"vacuum_step_hafnia_less_silica_eV": -0.865, "slab_gap_eV": 4.33, "highest_filled_state_shares": {"O": 0.95, "Si": 0.0, "Hf": 0.05, "B": 0.0, "Tm": 0.0}, "lowest_empty_state_shares": {"O": 0.35, "Si": 0.0, "Hf": 0.63, "B": 0.01, "Tm": 0.0}, "threshold_shift_V": -0.753, "largest_force_left_eV_per_angstrom": 0.094, "dopants": {"B": {"effective_coordination_number": 2.91, "oxygen_bond_angstrom": 1.366, "share_of_its_oxygens_on_Si": 0.24, "share_of_its_oxygens_on_Hf": 0.71}, "Tm": {"effective_coordination_number": 4.85, "oxygen_bond_angstrom": 2.19, "share_of_its_oxygens_on_Si": 0.5, "share_of_its_oxygens_on_Hf": 0.6}}, "Si_O_Si_bridges": 42, "oxygens_on_one_Si": 13, "O_O_bonds": 0}, "structure_from_the_learned_potentials": {"cell_angstrom": [10.5, 10.5, 29.0], "elements": "O O O O Si O Si O O O O O Si O O Si Si Si O Si Si O O O Si O Si O O Si O O O Si O O O O O Si Si O O Si O O O O O Si Si O O O O O O Si Si O Si O O O Si Si O O Si O O Si O O Hf Hf O O O O O O O O O Hf Hf O Hf O Hf Hf Hf Hf O O Hf O Hf O O O O O O O O Hf Hf O Hf Hf Hf O O O Hf O O O O O O Hf O Hf O O O O O O Hf Hf O O O Hf O O O O Hf Hf B O O O O B Tm Tm O B O B O O O O O B O B", "tags": "10110000110111101011100100001110110111110001000101110100000011100101001011211212112221121211122221221211121222221122222121121111121221211112221211111111111111111111", "positions_angstrom": [[4.224, 8.69, 9.885], [8.443, 6.073, 7.965], [5.344, 4.502, 11.354], [5.33, 9.687, 12.077], [9.724, 2.888, 8.447], [2.887, 0.908, 8.151], [4.263, 3.494, 7.119], [10.034, 6.24, 5.956], [0.567, 8.893, 10.402], [0.706, 9.751, 17.441], [4.219, 4.968, 6.452], [0.958, 7.356, 12.45], [3.477, 1.787, 9.385], [5.822, 6.6, 9.868], [4.232, 5.578, 13.473], [7.697, 0.242, 5.976], [1.852, 2.789, 11.811], [8.454, 5.959, 6.332], [8.877, 6.737, 14.828], [3.96, 5.12, 11.965], [6.501, 5.612, 10.987], [3.634, 6.554, 8.314], [2.22, 6.694, 6.15], [10.005, 0.869, 12.265], [1.938, 1.7, 7.065], [7.77, 4.581, 5.742], [6.352, 8.117, 6.236], [4.83, 7.526, 6.092], [7.768, 4.923, 10.243], [5.15, 9.891, 10.481], [1.853, 1.703, 13.033], [3.028, 2.708, 6.363], [8.901, 8.821, 9.08], [9.014, 5.582, 9.426], [8.655, 2.882, 7.259], [9.261, 2.05, 9.862], [10.115, 1.947, 19.856], [6.906, 6.398, 12.306], [2.301, 2.06, 10.452], [9.589, 2.216, 11.445], [7.491, 9.409, 8.619], [9.236, 10.458, 5.533], [0.541, 7.594, 8.05], [0.63, 0.729, 13.456], [6.641, 9.567, 5.504], [3.904, 3.24, 8.711], [10.012, 4.357, 9.081], [6.662, 9.833, 9.925], [6.643, 8.289, 7.819], [4.272, 7.057, 9.733], [10.267, 7.824, 11.424], [1.03, 9.697, 13.641], [7.672, 0.173, 7.611], [0.021, 1.19, 14.896], [0.144, 10.117, 7.818], [0.609, 8.67, 5.649], [5.844, 3.1, 6.948], [0.024, 8.908, 8.898], [0.727, 7.261, 6.45], [7.322, 1.73, 5.424], [6.218, 5.747, 16.651], [0.295, 3.27, 11.661], [3.483, 6.32, 10.958], [1.306, 0.767, 5.893], [0.179, 10.134, 6.187], [1.598, 8.163, 13.703], [0.671, 2.4, 7.866], [9.78, 6.601, 10.429], [3.73, 6.478, 6.716], [7.495, 7.1, 5.69], [4.594, 0.869, 10.1], [7.357, 3.101, 6.331], [8.109, 10.206, 18.914], [4.417, 0.619, 13.736], [7.438, 7.189, 23.148], [9.952, 0.217, 18.876], [3.112, 0.079, 15.662], [8.586, 1.94, 23.575], [5.669, 10.274, 17.469], [8.912, 3.691, 21.762], [7.82, 2.484, 14.967], [6.73, 4.594, 17.889], [3.336, 5.436, 23.573], [0.938, 3.687, 21.57], [0.899, 8.939, 23.528], [0.561, 5.217, 16.601], [6.257, 0.244, 19.273], [8.587, 8.938, 23.576], [5.706, 3.652, 19.338], [6.187, 3.692, 21.563], [2.765, 9.681, 17.357], [0.783, 3.6, 19.454], [0.759, 7.268, 19.439], [7.438, 3.689, 23.149], [3.342, 8.943, 23.572], [6.146, 8.941, 23.517], [4.778, 8.942, 22.042], [2.394, 2.481, 19.63], [10.03, 8.94, 22.053], [3.341, 1.94, 23.572], [4.67, 5.143, 16.515], [3.658, 3.689, 21.755], [9.69, 1.558, 17.066], [4.025, 8.061, 16.869], [7.506, 4.994, 15.802], [3.662, 7.19, 21.762], [2.306, 5.216, 15.522], [4.777, 1.941, 22.042], [7.441, 0.188, 23.149], [0.897, 1.941, 23.53], [10.029, 1.94, 22.055], [2.191, 3.688, 23.152], [6.139, 8.794, 16.271], [1.227, 2.692, 16.373], [8.91, 7.193, 21.757], [6.141, 5.44, 23.52], [2.191, 7.189, 23.153], [6.188, 7.188, 21.561], [0.94, 7.192, 21.569], [4.823, 5.475, 19.795], [3.661, 0.192, 21.756], [7.117, 2.24, 18.581], [8.005, 8.99, 15.796], [2.196, 0.189, 23.154], [1.874, 4.656, 18.035], [4.58, 7.322, 18.936], [9.078, 8.452, 12.278], [10.456, 6.889, 17.547], [4.85, 1.786, 19.941], [0.894, 5.444, 23.521], [0.044, 5.466, 19.987], [8.584, 5.442, 23.572], [4.775, 5.439, 22.044], [3.157, 3.62, 16.512], [6.145, 1.942, 23.516], [5.129, 8.981, 19.817], [6.274, 7.088, 17.71], [8.198, 3.207, 17.099], [10.278, 8.921, 19.87], [8.914, 0.189, 21.763], [0.94, 0.188, 21.573], [6.189, 0.189, 21.563], [3.805, 6.606, 15.035], [10.025, 5.443, 22.048], [5.128, 10.022, 13.387], [2.794, 4.021, 12.095], [3.251, 0.634, 18.491], [5.841, 9.293, 14.302], [8.318, 2.731, 12.486], [8.684, 5.473, 15.202], [9.977, 8.421, 16.125], [7.538, 7.879, 13.52], [3.877, 2.304, 15.277], [3.504, 1.913, 19.042], [3.196, 8.079, 13.811], [8.086, 2.605, 13.752], [1.12, 7.574, 15.154], [9.675, 4.528, 15.28], [2.59, 7.859, 18.93], [9.758, 4.073, 17.889], [5.911, 6.87, 15.321], [0.206, 1.822, 16.115], [4.184, 2.965, 18.136], [3.798, 1.002, 14.907]]}, "structure_after_r2SCAN": {"cell_angstrom": [10.5, 10.5, 29.0], "elements": "O O O O Si O Si O O O O O Si O O Si Si Si O Si Si O O O Si O Si O O Si O O O Si O O O O O Si Si O O Si O O O O O Si Si O O O O O O Si Si O Si O O O Si Si O O Si O O Si O O Hf Hf O O O O O O O O O Hf Hf O Hf O Hf Hf Hf Hf O O Hf O Hf O O O O O O O O Hf Hf O Hf Hf Hf O O O Hf O O O O O O Hf O Hf O O O O O O Hf Hf O O O Hf O O O O Hf Hf B O O O O B Tm Tm O B O B O O O O O B O B", "tags": "10110000110111101011100100001110110111110001000101110100000011100101001011211212112221121211122221221211121222221122222121121111121221211112221211111111111111111111", "positions_angstrom": [[4.19, 8.705, 9.828], [8.443, 6.073, 7.965], [5.312, 4.492, 11.285], [5.286, 9.674, 12.007], [9.724, 2.888, 8.447], [2.887, 0.908, 8.151], [4.263, 3.494, 7.119], [10.034, 6.24, 5.956], [0.554, 8.89, 10.4], [0.714, 10.116, 17.198], [4.219, 4.968, 6.452], [0.801, 7.341, 12.415], [3.472, 1.798, 9.374], [5.806, 6.641, 9.899], [4.318, 5.742, 13.328], [7.697, 0.242, 5.976], [1.852, 2.784, 11.798], [8.454, 5.959, 6.332], [8.815, 7.039, 14.658], [3.942, 5.127, 11.907], [6.491, 5.593, 10.962], [3.634, 6.554, 8.314], [2.22, 6.694, 6.15], [9.959, 0.866, 12.192], [1.938, 1.7, 7.065], [7.77, 4.581, 5.742], [6.352, 8.117, 6.236], [4.83, 7.526, 6.092], [7.721, 4.879, 10.179], [5.125, 9.9, 10.415], [1.834, 1.614, 12.949], [3.028, 2.708, 6.363], [8.9, 8.823, 9.076], [8.984, 5.557, 9.411], [8.655, 2.882, 7.259], [9.254, 2.039, 9.822], [10.096, 2.331, 19.557], [6.973, 6.347, 12.269], [2.297, 2.085, 10.428], [9.575, 2.231, 11.396], [7.491, 9.409, 8.619], [9.236, 10.458, 5.533], [0.541, 7.594, 8.05], [0.551, 0.742, 13.402], [6.641, 9.567, 5.504], [3.904, 3.24, 8.711], [10.012, 4.357, 9.081], [6.649, 9.841, 9.907], [6.643, 8.289, 7.819], [4.253, 7.068, 9.72], [10.154, 7.845, 11.364], [0.75, 9.666, 13.756], [7.672, 0.173, 7.611], [-0.048, 1.328, 14.782], [0.144, 10.117, 7.818], [0.609, 8.67, 5.649], [5.844, 3.1, 6.948], [0.024, 8.908, 8.898], [0.727, 7.261, 6.45], [7.322, 1.73, 5.424], [6.264, 6.024, 16.454], [0.295, 3.262, 11.648], [3.422, 6.304, 10.895], [1.306, 0.767, 5.893], [0.179, 10.134, 6.187], [1.459, 8.16, 13.624], [0.671, 2.4, 7.866], [9.711, 6.599, 10.404], [3.73, 6.478, 6.716], [7.495, 7.1, 5.69], [4.594, 0.889, 10.078], [7.357, 3.101, 6.331], [8.093, 10.537, 18.598], [4.396, 0.844, 13.473], [7.437, 7.555, 22.83], [9.944, 0.561, 18.658], [3.052, 0.33, 15.376], [8.584, 2.305, 23.258], [5.643, 10.65, 17.189], [8.911, 4.057, 21.445], [7.774, 2.68, 14.841], [6.803, 4.941, 17.699], [3.334, 5.802, 23.256], [0.937, 4.052, 21.252], [0.898, 9.305, 23.211], [0.564, 5.737, 16.213], [6.257, 0.614, 18.989], [8.586, 9.303, 23.258], [5.682, 4.002, 19.063], [6.185, 4.057, 21.246], [2.766, 10.006, 17.126], [0.757, 3.985, 19.103], [0.711, 7.628, 19.119], [7.437, 4.055, 22.832], [3.34, 9.309, 23.255], [6.144, 9.307, 23.2], [4.776, 9.307, 21.725], [2.386, 2.883, 19.268], [10.028, 9.306, 21.736], [3.339, 2.306, 23.254], [4.706, 5.43, 16.329], [3.656, 4.055, 21.437], [9.649, 1.863, 16.89], [4.051, 8.357, 16.63], [7.522, 5.227, 15.572], [3.66, 7.556, 21.445], [2.372, 5.453, 15.203], [4.776, 2.307, 21.725], [7.44, 0.554, 22.832], [0.895, 2.307, 23.213], [10.028, 2.306, 21.737], [2.19, 4.054, 22.835], [6.162, 9.09, 16.144], [1.257, 2.828, 16.192], [8.909, 7.558, 21.44], [6.14, 5.806, 23.202], [2.19, 7.555, 22.836], [6.186, 7.554, 21.244], [0.939, 7.558, 21.251], [4.777, 5.805, 19.505], [3.66, 0.558, 21.438], [7.102, 2.573, 18.372], [7.964, 9.351, 15.477], [2.194, 0.555, 22.837], [1.82, 5.063, 17.656], [4.552, 7.649, 18.683], [8.964, 8.554, 12.132], [10.352, 7.318, 17.291], [4.807, 2.138, 19.643], [0.892, 5.81, 23.204], [0.031, 5.827, 19.674], [8.582, 5.808, 23.255], [4.773, 5.805, 21.727], [3.09, 3.864, 16.249], [6.144, 2.308, 23.199], [5.104, 9.337, 19.504], [6.296, 7.393, 17.5], [8.214, 3.52, 16.885], [10.24, 9.264, 19.596], [8.912, 0.555, 21.446], [0.938, 0.554, 21.256], [6.187, 0.555, 21.245], [3.902, 6.824, 14.854], [10.024, 5.809, 21.731], [5.032, 10.176, 13.257], [2.797, 4.011, 12.138], [3.232, 0.991, 18.195], [5.635, 9.454, 14.233], [8.285, 2.776, 12.362], [8.68, 5.742, 14.949], [9.953, 8.874, 15.806], [7.361, 8.042, 13.363], [3.831, 2.558, 14.992], [3.507, 2.274, 18.736], [3.046, 8.212, 13.659], [8.042, 2.737, 13.628], [0.998, 7.556, 15.068], [9.714, 4.843, 14.953], [2.56, 8.21, 18.637], [9.771, 4.448, 17.551], [5.988, 7.121, 15.121], [0.194, 2.025, 15.962], [4.211, 3.287, 17.817], [3.745, 1.256, 14.632]]}, "notes_on_the_results": {"known_limit": "Where our DFT code holds a lanthanide's 4f shell in the core, it uses pslibrary's PAW files with an added f projector. That projector was set by agreement with VASP, so a repeat in VASP isn't wholly independent. "}, "run_times": ["melt and quench of 2 cells with the learned potential PET-MAD, 64 runs (164 atoms): 2,099 to 4,952 s each on 4 vCPUs (AMD EPYC, Intel Xeon).", "r²SCAN relaxation in our DFT code, 128 runs (164 atoms): 104 to 811 s each on 16 vCPUs (AMD EPYC, Intel Xeon).", "HSE06 single point in our DFT code, 4 runs (164 atoms): 453 to 1,046 s each on 16 vCPUs (AMD EPYC, Intel Xeon)."]}